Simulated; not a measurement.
{"series": "Ions by the loss of X from Al(NH3)X3, in the gas", "what_changes": "the ligand X", "about": "These values are gathered from the members' own records, and the series may have further members that aren't given here. A pair of members is compared in the methods that have both. The methods disagree on it if two put it in opposite orders, each by more than any stated margin, and it's otherwise too close to tell if one is within that margin. Signs are counted likewise. A percentage is null where the mean size is within the margin. Agreement between methods doesn't show that they're right.", "quantities": [{"quantity": "the threshold at 0 K of dissociative attachment, with the electron on what is lost, in eV"}, {"quantity": "the threshold at 0 K of dissociative ionisation, in eV", "methods_and_checks": ["A threshold is the least energy that an electron has to bring for the parts at rest, with no barrier or resonance calculated, and a negative one means that the step gives out energy. Single points in PySCF, in a triple-zeta basis with diffuse functions (quadruple zeta for CCSD(T)), on ωB97X-D3(BJ) structures, with a shared spin–orbit shift and, unless the value is vertical, zero-point energy. A member may never have been made. Each ion has the lowest form that any start reached. Other isomers weren't searched for, and may lie lower. The check that follows covers only the members that are marked as within it. On 16 measured thresholds of dissociative ionisation (of halomethanes, three hydrides and three carbonyls), ωB97M-V is off by a mean of 0.25 eV (2.1%), which passes the limit of 3% that was set beforehand, as do its trends."], "members": [{"member": "e⁻ + AlH3(NH3) → AlH2(NH3)⁺ + H + 2 e⁻ (X = H)", "ωB97M-V": 9.21, "PBE0-D3(BJ)": 9.16, "r²SCAN-D4": 9.25, "B2GP-PLYP-D3(BJ)": 9.13, "CCSD(T)": 9.26}, {"member": "e⁻ + AlMe3(NH3) → AlMe2(NH3)⁺ + CH3 + 2 e⁻ (X = Me)", "ωB97M-V": 8.53, "PBE0-D3(BJ)": 8.46, "r²SCAN-D4": 8.38, "B2GP-PLYP-D3(BJ)": 8.45, "CCSD(T)": 8.59}, {"member": "e⁻ + AlCl3(NH3) → AlCl2(NH3)⁺ + Cl + 2 e⁻ (X = Cl)", "ωB97M-V": 11.45, "PBE0-D3(BJ)": 11.43, "r²SCAN-D4": 11.48, "B2GP-PLYP-D3(BJ)": 11.4, "CCSD(T)": 11.47}], "agreement": {"margin": 0.05, "all methods": {"on_each_member's_sign": {"agree": 3, "disagree": 0}, "on_each_pair's_order": {"agree": 3, "disagree": 0}}, "PBE0-D3(BJ) against ωB97M-V": {"on_each_member's_sign": {"agree": 3, "disagree": 0}, "on_each_pair's_order": {"agree": 3, "disagree": 0}, "mean_difference": -0.0467, "mean_absolute_difference_as_percent_of_the_mean_size": 0.5, "mean_absolute_difference_in_changes_between_members_as_percent_of_their_mean_size": 1.7}, "r²SCAN-D4 against ωB97M-V": {"on_each_member's_sign": {"agree": 3, "disagree": 0}, "on_each_pair's_order": {"agree": 3, "disagree": 0}, "mean_difference": -0.0267, "mean_absolute_difference_as_percent_of_the_mean_size": 0.8, "mean_absolute_difference_in_changes_between_members_as_percent_of_their_mean_size": 6.5}, "B2GP-PLYP-D3(BJ) against ωB97M-V": {"on_each_member's_sign": {"agree": 3, "disagree": 0}, "on_each_pair's_order": {"agree": 3, "disagree": 0}, "mean_difference": -0.07, "mean_absolute_difference_as_percent_of_the_mean_size": 0.7, "mean_absolute_difference_in_changes_between_members_as_percent_of_their_mean_size": 1.0}, "CCSD(T) against ωB97M-V": {"on_each_member's_sign": {"agree": 3, "disagree": 0}, "on_each_pair's_order": {"agree": 3, "disagree": 0}, "mean_difference": 0.0433, "mean_absolute_difference_as_percent_of_the_mean_size": 0.4, "mean_absolute_difference_in_changes_between_members_as_percent_of_their_mean_size": 1.4}}}, {"quantity": "the threshold at 0 K of dissociative attachment, with the electron on what remains, in eV"}]}